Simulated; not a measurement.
{"material": "amorphous In₈₈Si₁₂ oxide", "nominal_atomic_percent": {"In": 34.38, "O": 60.94, "Si": 4.69}, "how_its_cells_were_made": "The learned potential PET-MAD-S 1.6 cooled 6 melts of about 99 atoms (starting temperature 3100 to 3600 K) at 68 to 240 K/ps, with its pressure corrected to DFT's, to 45% of their starting temperature, and then to 300 K in a few ps. VASP, in r²SCAN+rVV10 without spin, then relaxed each glass's atoms and volume at 0 K. Springs kept the hot anions from pairing. So fast a quench leaves more disorder than a real glass has, and the composition may really crystallise or unmix.", "cell": "Number 6 of 6. One cell's values scatter about the glass's.", "atoms_in_the_cell": {"In": 34, "O": 61, "Si": 5}, "structure": {"method": "A learned potential's quench, last relaxed in r²SCAN+rVV10 by our DFT code.", "cubic_cell_side_angstrom": 10.92, "positions_angstrom": {"In": [[9.88, 4.71, 0.34], [6.34, 10.53, 0.01], [10.69, 6.99, 8.45], [5.41, 3.69, 10.54], [4.99, 10.27, 5.45], [8.78, 5.25, 5.48], [10.23, 8.19, 5.48], [0.77, 10.69, 1.17], [7.26, 5.27, 2.43], [1.51, 0.92, 4.34], [10.82, 2.86, 6.46], [3.59, 0.64, 9.75], [8.39, 4.15, 8.59], [5.14, 8.66, 2.3], [5.47, 5.12, 7.71], [9.28, 0.11, 5.29], [1.55, 3.04, 1.57], [9.29, 9.98, 8.93], [7.11, 7.06, 10.49], [5.53, 6.91, 5.08], [2.24, 4.45, 9.08], [1.46, 10.13, 7.28], [3.61, 2.11, 6.67], [6.9, 1.18, 7.93], [5.96, 3.4, 4.76], [8.41, 8.18, 2.6], [0.15, 5.95, 3.01], [0.49, 2.05, 9.38], [2.17, 8.85, 4.25], [8.91, 1.52, 0.38], [9.37, 2.74, 3.15], [4.0, 5.38, 2.08], [4.0, 1.44, 1.75], [3.31, 8.44, 10.51]], "O": [[2.05, 10.38, 2.87], [2.14, 5.6, 6.06], [6.79, 5.63, 6.1], [8.5, 0.13, 7.18], [2.6, 2.12, 3.1], [7.44, 8.69, 8.94], [2.7, 9.88, 8.98], [1.96, 6.64, 8.45], [9.8, 6.58, 6.65], [0.72, 7.51, 4.11], [10.49, 1.75, 4.69], [3.73, 7.35, 1.41], [2.22, 8.29, 6.38], [7.85, 3.97, 4.03], [8.82, 3.48, 6.69], [10.0, 8.2, 10.1], [0.07, 4.52, 4.89], [10.17, 8.96, 1.69], [4.23, 8.52, 4.31], [9.12, 6.41, 3.71], [6.9, 5.55, 9.14], [8.29, 3.42, 1.36], [7.86, 0.45, 9.81], [6.55, 7.39, 3.28], [4.17, 4.86, 9.32], [1.01, 3.78, 10.65], [6.48, 3.04, 8.7], [7.41, 0.53, 1.63], [4.66, 3.81, 6.27], [2.21, 1.17, 0.4], [10.55, 0.27, 10.27], [4.37, 10.1, 0.78], [10.54, 1.44, 1.85], [2.01, 3.0, 5.52], [8.44, 6.41, 1.09], [10.61, 8.97, 7.59], [0.59, 3.86, 8.07], [1.39, 8.8, 0.33], [5.17, 1.58, 10.88], [4.28, 6.69, 6.87], [10.74, 4.09, 2.2], [2.21, 4.99, 3.44], [7.94, 1.25, 4.08], [0.29, 6.5, 0.94], [5.27, 5.13, 3.71], [3.01, 0.2, 5.83], [8.75, 9.22, 4.45], [2.94, 2.24, 8.62], [0.48, 10.13, 5.26], [5.82, 8.88, 6.75], [5.61, 1.24, 6.19], [5.06, 8.01, 9.4], [5.51, 10.56, 8.78], [9.48, 2.89, 9.86], [5.65, 2.03, 3.07], [6.88, 8.71, 0.95], [5.85, 5.32, 0.86], [0.47, 1.06, 7.51], [3.63, 3.61, 1.07], [9.61, 5.6, 9.44], [5.9, 10.41, 3.52]], "Si": [[10.87, 8.04, 0.53], [6.76, 0.81, 3.08], [1.72, 4.52, 4.94], [5.92, 8.97, 8.37], [2.67, 6.84, 6.95]]}}, "density": {"method": "The volume that VASP's r²SCAN+rVV10 gave after the learned potential's quench.", "known_error": "It was 4% from the measured density (root mean square) in 45 oxide glasses and dense films.", "g_per_cm3": 6.4}, "thermal_conductivity": {"method": "Calculated by the harmonic theory of Allen and Feldman, in r²SCAN+rVV10 without spin, by our plane-wave PAW DFT code. That relaxed the cell's atoms again at its volume, to 0.003 eV/Å, and found its force constants by perturbation theory, at 500 eV and Γ. They were interpolated to 4×4×4 wavevectors, with the long-ranged forces of the Born charges. A mode's diffusivity sums its couplings to the others by the heat flux, and we gave that sum's delta function a Gaussian's standard deviation of 1 meV, which is four spacings of the lower half of the modes. The modes have Bose–Einstein statistics, and the structure is frozen at every temperature. Anharmonicity, the long free paths of sound waves, any electrons' heat and a film's interfaces are left out.", "known_error": "It usually reads low, and it failed its check on films. For about 55 bulk oxide glasses at room temperature, it gave a median 0.8 of the measured value, and 0.65 to 1.1 for eight in ten. About a quarter of those were measured as diffusivities, which we multiplied by our own heat capacities. For 19 oxide and nitride films the median was 0.8 too, but that range was 0.5 to 1.6, and it predicted the changes between one laboratory's films no better than assuming none. In–Zn and In–Ga–Zn oxides read 0.45 to 0.75, and no oxide of Hf or Zr could be checked. Other temperatures are nearly unchecked, and the cold values can be much lower still, as Si₃N₄'s was at 100 K.", "cautions": ["Some of these results are doubtful; see the notes after them."], "at_300_k_w_per_m_k": 0.732, "along_x_y_and_z_at_300_k_w_per_m_k": [0.713, 0.711, 0.771], "by_temperature_w_per_m_k": {"100 K": 0.419, "150 K": 0.547, "200 K": 0.633, "250 K": 0.692, "300 K": 0.732, "400 K": 0.78, "500 K": 0.806, "600 K": 0.822}, "notes_on_the_results": {"cautions": ["In this cell, the Bragg reflections are near or over our limit for a glass, so there may be some crystalline order."]}}, "dielectric_response": {"method": "Perturbation theory in r²SCAN+rVV10 by our DFT code, on a shifted 2×2×2 mesh, with the ions' part from the harmonic modes at Γ. One soft mode can dominate that part in a cell.", "known_error": "These weren't themselves checked against measurements. In 356 oxide cells both constants were a median 2% above those of a method in VASP, whose static constant erred by about 25% against measured oxides. That one was 1.6 to 1.8 times too high for five of nine films with much La or Zr, and only 0.4 to 0.6 of the four highest measured constants, those of Nb₂O₅, SrTa₂O₆, LaLuO₃ and a bismuth borate.", "electronic_dielectric_constant": 4.17, "static_dielectric_constant": 20.5, "mean_born_charges_e": {"In": 3.27, "O": -2.09, "Si": 3.28}}, "notes_on_the_results": {"remarks": ["1 of the 6 melts showed Bragg peaks at first, and ended amorphous only when cooled again, faster."]}, "run_times": ["r²SCAN+rVV10 relaxation, perturbation theory with a field and Allen–Feldman sums in our DFT code (100 atoms): 688 s on 16 vCPUs (AMD EPYC)."]}